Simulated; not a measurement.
{"title": "A matched pair for the selective deposition of Mo: MoCl₅, with hexyne as the inhibitor, on W(110) and on Si₃N₄", "precursor": "MoCl₅ [molybdenum pentachloride]", "inhibitor": "hexyne [3-hexyne]", "co-reactant": "H₂ [hydrogen]", "series": ["Selective deposition: each precursor, after hexyne [3-hexyne], on two surfaces. The first is bare W(110), and the second is amorphous Si₃N₄ with 4.3 NH₂ and 4.3 NH per nm²", "Selective deposition: MoCl₅ [molybdenum pentachloride], after each inhibitor, on two surfaces. The first is bare W(110), and the second is amorphous Si₃N₄ with 4.3 NH₂ and 4.3 NH per nm²"], "method": "Plane-wave PAW DFT, on periodic slabs. Learned potentials quenched any glass and proposed the poses and paths, and r²SCAN+rVV10 refined the lowest, so it gives the structures, bond lengths and charges. The other functionals' energies are single points on those structures, with hybrids only where the slab has a gap. A lower pose or path may exist, and only a few sorts of first reaction were searched. On a layer those were up to three sorts at what is left of the surface, and one attack on the inhibitor.", "known_errors": "Such calculations failed our test of whether they predict a measured selectivity. A kinetic rule, which we fixed beforehand, turned their energies into a call of growth on one surface, on the other, or with no selectivity. It was right for 22 of 50 published cases (44%), where always saying “no selectivity” is right for 25. Of the 25 selective cases it got 6 and had 3 backwards, and it called 9 of the other 25 selective. Where all the functionals agreed it was right for 19 of 38. On 24 further cases it got 11, as does that same guess. This tests the slabs, the energies and that rule together, and says nothing of any one energy's accuracy. The simpler comparisons of rates that are given here weren't tested themselves, and neither they nor the methods' agreement should be read as a forecast of whether or where a film grows. Each surface is one small, ideal patch, which is taken to stay as it is. A rate is that of the most reactive site that was found, however scarce, so a face with few such sites can seem as reactive as one with many. Steps, grain boundaries, dirt, later reactions, the precursor's decomposition in the gas and the growth of nuclei are left out, so a ratio of first steps' rates isn't a film's selectivity. This method's transition states missed our check against measurements: r²SCAN+rVV10 put 18 of 19, mostly of small molecules on silicon and metals, lower against the gas than experiments do, and was off by 0.38 eV on average (76% of their mean size, or 3.7 decades in a rate at 250 °C), and rev-vdW-DF2 by 0.30 eV (59%). A second check judged r²SCAN+rVV10's mean errors by pass marks that we fixed beforehand. Its measurements are mostly of small molecules, and its desorptions mostly of weakly bound ones, near 200 K. The 55 free-energy barriers to desorption from metals were 22% off, mostly too high, which passes, but is no better than guessing one value for all (rev-vdW-DF2 was 30% off, mostly too low, and misses). Without Au and Ag r²SCAN+rVV10's error is 32%, which would miss. The 31 on bare oxides and graphite were 18% off, which passes (rev-vdW-DF2 was 29% off, and misses). The 20 prefactors of desorption were 1.5 decades off, mostly too high, which only just passes, but is no better than guessing one value for all. The 16 free-energy barriers to a first reaction on metals were 26% off, mostly too low, which misses (rev-vdW-DF2 was 26% off, mostly too low, and misses). The 14 free-energy barriers to a layer's decomposition on metals were 51% off, mostly too high, which misses, and is no better than guessing one value for all (rev-vdW-DF2 was 50% off, and misses). The worst was four times too high, in a perfect layer that left its fragments no free site, and 3 more layers gave no value. The 10 chances that a precursor reacts at a collision were 4.2 decades off, too high in 8, which misses, and is no better than guessing one value for all (rev-vdW-DF2 was 4.0 decades off, too high in 8, and misses). About half of those references are our estimates from the dose that saturates a face, whereas the calculation is for its best site. The 12 chances that H₂ or CH₄ reacts at a collision with a metal were 1.6 decades off, too high in 12, which passes (rev-vdW-DF2 was 1.0 decades off, too high in 10, and passes). The 43 full layers' densities were 27% off, which misses. On metals the outcome was right for 42 of 43 molecules that react on heating, and 18 of 27 that leave whole, which misses. Another 5 of its slowest cases hadn't ended. No rate was checked for a precursor of Mo, Ru or Hf, on a native oxide, or for any precursor on a layer. The Si₃N₄ slab isn't in its lowest form. The values here count from the slab as it was prepared, unless they say otherwise.", "definitions": "Energies are electronic ones, in eV, with no zero-point term. A binding energy, a top and a reaction energy count from the surface and the molecule apart, and are negative where they lie lower. A reaction's top is its highest saddle, or what stands in for one, and its products may lie higher still. Its barrier is that top above the whole molecule's bound state, as it's given. No barrier was searched between that state and the gas or a path's start, so the desorption barrier is taken as the binding's size. A reaction's values are those of the site where its path was followed, and its product may lie lower at another. A table of the fastest reaction's rates takes each method's own fastest at each temperature. But on a layer each reaction's way in from the gas was followed too, and gives the top where it's the harder step. A layer's loss counts from the intact layer, with any co-reactant apart. It's that of one of the better-held molecules, so a weaker one may go sooner, and the last ones later. A method that has no value for it is given r²SCAN+rVV10's in the fates. Those and the uptakes are a freshly dosed layer's, before any co-reactant. A star marks what is bound to the surface, and ·H a molecule or ligand that has taken up a hydrogen.", "rates": {"about": "Rates are by transition-state theory, from each named method's energies on r²SCAN+rVV10's structures, with a value for each temperature. The spread is the range of the methods' logarithms. rev-vdW-DF2 and optB88-vdW are close kin, so their agreement shows little. Gases are ideal, with their translation, rigid rotation, symmetry number and spin. Calculated vibrations are r²SCAN+rVV10's harmonic ones, of the whole molecule and of the surface's light atoms that it engages. A small imaginary one counts as real, and any under 50 cm⁻¹ is raised to that. Vibrations from the clean face are r²SCAN+rVV10's harmonic ones for the same sort of state without the inhibitor, so they leave out any entropy that crowding takes. Estimated vibrations come from a rule of ours, which turns a gas's rigid motions into soft vibrations and is fitted to calculated ones, so their prefactors are only typical ones. On 919 calculated states, most of them outside that fit, it misses the free energy's thermal part by 12% on average (about 13-fold in a rate at 280 °C), and by far more with bulky ligands, so it's shifted to match a like calculated state where there is one. Every site is taken to cover 0.2 nm², to match the calculated one, to ignore its neighbours and to trap each molecule that strikes it while it's empty. Desorption follows from that by detailed balance. “At once” marks a constant over kT/h, about 10¹³ s⁻¹, where this theory fails and no spread is given. A reaction's rate is how fast an unreacted site is converted for good, if that were its only reaction. A product can fall back until its by-product leaves, or until a further step uses it up, which is assumed to take a second. Only the time that a site spends unreacted is counted, so a rate can exceed that step's. A layer's group that leaves as a molecule counts as lost only once it's in the gas. An H atom that splits off an arriving molecule on a metal is assumed not to return. The rate includes the wait for a molecule, so it can't exceed the collisions, and methods that all reach that limit may still differ on the barrier. Tunnelling, other conformers and a weakly bound molecule's free gliding are left out, so the spread isn't the whole error. These are single steps on an ideal face, and not rates of growth.", "celsius": [250, 400, 550], "pressures_Pa": {"inhibitor": 100, "co-reactant": 100}}, "surfaces": {"W(110)": {"is": "bare W(110)", "work_function_eV": {"r²SCAN+rVV10": 4.99}}, "Si₃N₄": {"is": "amorphous Si₃N₄ with 4.3 NH₂ and 4.3 NH per nm²", "note": "This is one patch of 1.2 nm² of one glass, whose sites differ from each other and from other patches'. Its top has tetrahedra that share an edge, which may be unusually reactive.", "slab's_band_edges_from_the_vacuum_eV": {"r²SCAN+rVV10": {"highest_filled": -4.53, "lowest_empty": -0.76}, "HSE06-D3(BJ)": {"highest_filled": -5.15, "lowest_empty": -0.75}}}}, "precursor_on_the_clean_surfaces": {"W(110)": {"cell": "1.13 nm², 64 atoms before the gas, 3×3 k-points and 510 eV", "doubts": ["Some of these results are doubtful; see the notes after them."], "whole_molecule": {"held_by": "4 bonds between its Mo and the face's W and 6 bonds between its Cl and the face's W", "shortest_distances_Å": {"its Mo to the face's W": 2.74, "its Cl to the face's W": 2.42}, "its_most_stretched_bond": "Mo–Cl, by 18%", "bader_charge_of_the_bound_molecule_e": -1.73, "binding_energy_eV": {"r²SCAN+rVV10": -6.79, "rev-vdW-DF2": -6.19, "optB88-vdW": -6.05, "spread": "0.74 eV (11%)"}, "vibrations": "calculated", "desorption": {"log10_prefactor_per_second_at_400_C": 18.0, "log10_rate_constant_per_second": {"r²SCAN+rVV10": [-46.1, -31.8, -22.7], "rev-vdW-DF2": [-40.3, -27.3, -19.1], "optB88-vdW": [-39.0, -26.3]}}}, "fastest_reaction_by_r²SCAN+rVV10_at_400_C": {"equation": "MoCl₅ → MoCl₄* + Cl*", "doubts": ["Some of these results are doubtful; see the notes after them."], "sort": "scission of its Mo–Cl bond", "lengths_at_its_top_Å": {"Mo–Cl, parting": 2.69}, "bader_charge_of_the_gas's_atoms_at_its_end_e": -1.92, "vibrations": "calculated", "log10_prefactor_per_second_at_400_C": 12.5, "notes_on_the_results": {"doubts": ["By r²SCAN+rVV10 at 400 °C its product mostly falls back, so its rate rests on the assumed further step, and would be higher if that is quicker, as when its parts move apart on the metal or one of them desorbs."]}}, "notes_on_the_results": {"doubts": ["The search for poses also met a reacted state (MoCl₅ → MoCl₃* + Cl* + Cl*) at about -7.4 eV in r²SCAN+rVV10, below the bound molecule and every product on the surface that is given. No path to it is given, so the molecule may be held more firmly than these values and rates suggest."]}}, "Si₃N₄": {"cell": "1.16 nm², 105 atoms before the gas, 1×1 k-points and 510 eV", "doubts": ["Some of these results are doubtful; see the notes after them."], "whole_molecule": {"held_by": "1 bond between its Mo and the face's N and 2 hydrogen bonds between its Cl and the face's H", "shortest_distances_Å": {"its Mo to the face's N": 1.88, "its Cl to the face's H": 2.08}, "its_most_stretched_bond": "Mo–Cl, by 10%", "bader_charge_of_the_bound_molecule_e": -0.68, "binding_energy_eV": {"r²SCAN+rVV10": -2.49, "rev-vdW-DF2": -2.27, "optB88-vdW": -2.47, "HSE06-D3(BJ)": -2.83, "spread": "0.56 eV (22%)"}, "vibrations": "calculated", "desorption": {"log10_prefactor_per_second_at_400_C": 18.3, "log10_rate_constant_per_second": {"r²SCAN+rVV10": [-4.3, 0.8, 3.9], "rev-vdW-DF2": [-2.2, 2.4, 5.2], "optB88-vdW": [-4.1, 0.9, 4.1], "HSE06-D3(BJ)": [-7.5, -1.8]}}}, "fastest_reaction_by_r²SCAN+rVV10_at_400_C": {"equation": "N–H* + MoCl₅ → N–MoCl₄* + HCl", "sort": "exchange of its Cl with the face's N–H", "lengths_at_its_top_Å": {"N–H, parting": 3.25, "Mo–Cl, parting": 3.53, "Mo–N, forming": 1.92}, "vibrations": "calculated", "log10_prefactor_per_second_at_400_C": 12.4, "notes_on_the_results": {"doubts": ["At its path's end the HCl has given its proton to another atom, so its desorption energy includes its forming again."]}}, "other_reactions": [{"equation": "MoCl₅ → MoCl₅*, with new covalent bonds", "notes_on_the_results": {"doubts": ["At 400 °C its product mostly falls back."]}}], "notes_on_the_results": {"doubts": ["One of the face's protons moved to, or well towards, another atom under the bound molecule. The binding includes that, and no barrier to it was searched for."]}}}, "inhibitor_on_the_clean_surfaces": {"W(110)": {"cell": "1.13 nm², 64 atoms before the gas, 3×3 k-points and 510 eV", "whole_molecule": {"held_by": "6 bonds between its C and the face's W", "shortest_distances_Å": {"its C to the face's W": 2.14}, "its_most_stretched_bond": "C–C, by 18%", "bader_charge_of_the_bound_molecule_e": -1.23, "binding_energy_eV": {"r²SCAN+rVV10": -5.03, "rev-vdW-DF2": -4.49, "optB88-vdW": -4.3, "spread": "0.73 eV (15%)"}, "vibrations": "calculated", "desorption": {"log10_prefactor_per_second_at_400_C": 18.8, "log10_rate_constant_per_second": {"r²SCAN+rVV10": [-29.2, -18.5, -11.7], "rev-vdW-DF2": [-24.0, -14.4, -8.4], "optB88-vdW": [-22.2, -13.0, -7.2], "spread": [7.0, 5.5, 4.5]}}}, "fastest_reaction_by_r²SCAN+rVV10_at_400_C": {"equation": "hexyne → C₆H₉* + H*, by C–H scission", "doubts": ["Some of these results are doubtful; see the notes after them."], "sort": "scission of one of its C–H bonds", "lengths_at_its_top_Å": {"C–H, parting": 1.64}, "bader_charge_of_the_gas's_atoms_at_its_end_e": -1.89, "reaction_energy_eV": {"r²SCAN+rVV10": -5.15, "rev-vdW-DF2": -4.57, "optB88-vdW": -4.35, "spread": "0.80 eV (16%)"}, "vibrations": "calculated", "log10_prefactor_per_second_at_400_C": 13.5, "notes_on_the_results": {"doubts": ["By r²SCAN+rVV10 at 400 °C its H could return within a second, so its rate holds only if that H is carried off.", "Its reaction energy is that of a lower form of the product, to which no way was calculated."]}}}, "Si₃N₄": {"cell": "1.16 nm², 105 atoms before the gas, 1×1 k-points and 510 eV", "whole_molecule": {"held_by": "no bond or hydrogen bond, going by distances", "shortest_distances_Å": {"its C to the face's H": 2.4}, "bader_charge_of_the_bound_molecule_e": 0.0, "binding_energy_eV": {"r²SCAN+rVV10": -0.74, "rev-vdW-DF2": -0.69, "optB88-vdW": -0.89, "HSE06-D3(BJ)": -0.83, "ωB97M-V": -0.82, "spread": "0.20 eV (27%)"}, "vibrations": "calculated", "desorption": {"log10_prefactor_per_second_at_400_C": 16.6, "log10_rate_constant_per_second": {"r²SCAN+rVV10": [10.7, 12.1, 12.9], "rev-vdW-DF2": [11.2, 12.5, 13.2], "optB88-vdW": [9.3, 11.0, 12.0], "HSE06-D3(BJ)": [9.9, 11.5, 12.4], "ωB97M-V": [11.5, 12.4]}}}, "fastest_reaction_by_r²SCAN+rVV10_at_400_C": {"equation": "N–H* + hexyne → N–(hexyne·H)*", "doubts": ["Some of these results are doubtful; see the notes after them."], "sort": "addition of the face's N–H across its C≡C bond", "lengths_at_its_top_Å": {"N–H, parting": 1.05, "H–C, forming": 1.93, "C–N, forming": 1.87}, "bader_charge_of_the_gas's_atoms_at_its_end_e": 0.39, "reaction_energy_eV": {"r²SCAN+rVV10": -1.73, "rev-vdW-DF2": -1.67, "optB88-vdW": -1.76, "HSE06-D3(BJ)": -1.84, "ωB97M-V": -1.67, "spread": "0.17 eV (10%)"}, "vibrations": "calculated", "log10_prefactor_per_second_at_400_C": 11.1, "notes_on_the_results": {"doubts": ["Its reaction energy is that of a lower form of the product, to which no way was calculated."]}}, "other_reactions": [{"equation": "hexyne → C₆H₁₀*, with new covalent bonds", "doubts": ["Some of these results are doubtful; see the notes after them."], "r²SCAN+rVV10": {"reaction_energy_eV": -1.77}, "notes_on_the_results": {"doubts": ["Bonds changed as its surface was relaxed, so that may differ from its description.", "Its reaction energy is that of a lower form of the product, to which no way was calculated."]}}]}}, "inhibitor_layers": {"W(110)": {"form": "a layer of C₆H₉ from hexyne, held by C–W bonds (hexyne → C₆H₉* + ½ H₂)", "molecules_in_the_cell": 5, "molecules_per_nm2": 3.4, "height_Å": 4.8, "bonds_to_the_face": {"C–W": {"for_each_molecule": 7.0, "mean_Å": 2.26}}, "share_of_the_face_hidden_from_above": 0.96, "widest_opening_from_above_Å": 1.0, "widest_opening_with_one_missing_Å": 3.5, "energy_of_adding_the_first_eV": {"r²SCAN+rVV10": -4.07, "rev-vdW-DF2": -3.72, "optB88-vdW": -3.58, "spread": "0.49 eV (12%)"}, "loss_by_H₂": {"equation": "C₆H₉* + H₂ → hexyne + H*", "doubts": ["Some of these results are doubtful; see the notes after them."], "note": "In r²SCAN+rVV10 its top is crossed far faster than this, and the rate is set by the escape of what leaves.", "reaction_energy_with_the_by_product_adsorbed_eV": {"rev-vdW-DF2": -1.12, "optB88-vdW": -1.06}, "reaction_energy_with_the_by_product_in_the_gas_eV": {"r²SCAN+rVV10": 2.86, "rev-vdW-DF2": 2.62, "optB88-vdW": 2.58, "spread": "0.28 eV (10%)"}, "vibrations": "calculated", "log10_rate_per_molecule_per_second": {"rev-vdW-DF2": [-17.3, -6.4], "optB88-vdW": [-16.1, -9.7, -6.1]}, "notes_on_the_results": {"doubts": ["Its path passes through a minimum at -1.36 eV in r²SCAN+rVV10, and its rate includes the wait there, with another state's vibrations standing in for that minimum's.", "A stretch of its way has no located saddle, and a higher one may lie there.", "Its saddle is very loose, or another motion's.", "The layer is crowded, in that its weakest molecule gains 1.1 eV less than a lone one in r²SCAN+rVV10. Any one molecule's loss can relieve that, so a fast loss may only thin the layer."]}}}, "Si₃N₄": {"no_layer": "No layer was built, since by r²SCAN+rVV10 the whole molecule leaves within a second even at 100 °C, and no reaction that was found would leave a lasting product within an hour at 1 kPa and up to 400 °C."}}, "precursor_on_a_full_layer": {"W(110)": {"cell": "1.48 nm², with 159 atoms in the slab and its layer, 2×2 k-points and a cutoff of 510 eV", "doubts": ["Some of these results are doubtful; see the notes after them."], "not_searched": ["No attack on the inhibitor was searched, since none of the usual sorts suits it and this precursor."], "whole_molecule": {"held_by": "the charge that it has traded with the surface, with no bond or hydrogen bond, going by distances", "shortest_distances_Å": {"its Cl to an inhibitor's H": 2.76}, "height_of_its_Mo_above_the_undisturbed_layer's_highest_heavy_atom_Å": 2.7, "bader_charge_of_the_bound_molecule_e": -0.69, "binding_energy_eV": {"r²SCAN+rVV10": -1.55, "rev-vdW-DF2": -1.24, "optB88-vdW": -1.47, "spread": "0.31 eV (20%)"}, "vibrations": "estimated", "desorption": {"log10_prefactor_per_second_at_400_C": 16.8, "log10_rate_constant_per_second": {"r²SCAN+rVV10": [6.3, 8.2], "rev-vdW-DF2": [6.3, 8.7, 10.2], "optB88-vdW": [4.1, 6.9, 8.7]}}}, "notes_on_the_results": {"doubts": ["The bound precursor is partly or wholly an ion, with no bond to the face or the layer. Such ions repel, so this binding holds only for about one to a cell, and doesn't show that they would fill the sites. No hybrid checked that transfer of charge, which semilocal functionals tend to overstate."]}}}, "precursor_on_a_layer_with_one_molecule_missing": {"W(110)": {"cell": "1.48 nm², with 144 atoms in the slab and its layer, 2×2 k-points and a cutoff of 510 eV", "not_searched": ["No further reaction was searched, since in the learned potential the precursor reacts freely with the face itself.", "The products of scission of its Mo–Cl bond didn't keep their bonds as DFT relaxed them."], "whole_molecule": {"held_by": "bonding of its Mo to the face's W and bonding of its Cl to the face's W", "shortest_distances_Å": {"its Cl to the face's W": 2.44, "its Mo to the face's W": 2.58}, "height_of_its_Mo_above_the_undisturbed_layer's_highest_heavy_atom_Å": -2.0, "bader_charge_of_the_bound_molecule_e": -1.96, "binding_energy_eV": {"r²SCAN+rVV10": -4.89, "rev-vdW-DF2": -4.35, "optB88-vdW": -4.21, "spread": "0.68 eV (14%)"}, "vibrations": "estimated", "desorption": {"log10_prefactor_per_second_at_400_C": 18.7, "log10_rate_constant_per_second": {"r²SCAN+rVV10": [-27.7, -17.3, -10.8], "rev-vdW-DF2": [-22.4, -13.3, -7.4], "optB88-vdW": [-21.1, -12.2, -6.6], "spread": [6.6, 5.1, 4.2]}}}, "fastest_reaction_by_r²SCAN+rVV10_at_400_C": {"equation": "MoCl₅ → its products* (Mo–Cl parted)", "doubts": ["Some of these results are doubtful; see the notes after them."], "sort": "the reaction of a pose as DFT relaxed it", "reaction_energy_eV": {"r²SCAN+rVV10": -3.25, "rev-vdW-DF2": -2.41, "optB88-vdW": -2.57, "spread": "0.84 eV (26%)"}, "vibrations": "estimated", "notes_on_the_results": {"doubts": ["No barrier was found on the path to its product. By r²SCAN+rVV10 at 400 °C its product mostly falls back, so its rate rests on the assumed further step, and would be higher if that is quicker.", "That nothing hinders its way from the gas is the learned potential's finding alone."]}}}}, "comparison": {"about": "These are calculated steps on ideal slabs, and no forecast of whether or where a film grows, even where the methods agree. A rule that we built on such steps called 22 of 50 published cases of selective deposition rightly (44%), where always saying “no selectivity” gets 25. What follows comes from the same states as the rates above. The precursor's uptake is how often an empty site gains it for at least a second. Where the bound molecule stays that long, every collision is assumed to count, less any that a calculated saddle before that state turns back. Otherwise it's the collisions times the chance of its likeliest reaction that leaves its central atom there. It has a range where a product can fall back or carry that atom off, or where the whole molecule, if it ignored its neighbours, would fill most sites but leaves within a second, as the further step that uses that state up takes a second or no time. Where r²SCAN+rVV10 has a by-product leave within that second, its calculated exit is the further step, and gives no range. By our own criterion the inhibitor stays where a lone molecule takes the layer's form within 100 s at 100 Pa, and then can't return to the gas within a second. A form that loses an H to a metal, or an acidic one to a bare metallic nitride's N or a metal's adsorbed O (whose hop to the metal is assumed), stays instead unless it's over 0.2 eV uphill in free energy, with that H adsorbed or gone as H₂ at 0.1 Pa, and always where we lack the H's energy. The layer is then taken to be complete, unless heat removes one of its molecules, or takes one over the top of a scission on a metal (other than a β hydrogen's), within a second, which may only thin it, and the precursor then has no rate. Nor has it where a form that wouldn't last crosses such a top, or loses one of two fragments other than H, sooner than it returns to the gas. Otherwise, where no form stays the surface is taken to be clean, though a few molecules may still break there, and where only another form does, whose layer wasn't calculated, the precursor has no rate. A layer is full by our own cut-off on what a further molecule gains, and a missing molecule's site is as it was before the inhibitor came. Further bonds, cross-links and reactions of a molecule's leftover ligands are left out, and only a few sorts of loss were searched. A form that has given off a by-product is assumed not to return, though on a hydroxylated oxide it might, by taking a neighbouring OH's proton.", "the_inhibitor's_fate": {"W(110)": {"note": "These leave out its decomposition, which has no calculated rate.", "r²SCAN+rVV10": ["stays unless it decomposes", "stays unless it decomposes", "stays unless it decomposes"], "rev-vdW-DF2": ["stays unless it decomposes", "stays unless it decomposes", "stays unless it decomposes"], "optB88-vdW": ["stays unless it decomposes", "stays unless it decomposes", "stays unless it decomposes"]}, "Si₃N₄": {"r²SCAN+rVV10": ["reacts too slowly to stay", "reacts too slowly to stay", "reacts too slowly to stay"], "rev-vdW-DF2": ["reacts too slowly to stay", "reacts too slowly to stay", "reacts too slowly to stay"], "optB88-vdW": ["reacts too slowly to stay", "reacts too slowly to stay", "reacts too slowly to stay"], "HSE06-D3(BJ)": ["reacts too slowly to stay", "reacts too slowly to stay", "reacts too slowly to stay"], "ωB97M-V": ["reacts too slowly to stay", "reacts too slowly to stay", "reacts too slowly to stay"]}}, "log10_of_the_precursor's_uptake_on_W(110)_over_that_on_Si₃N₄": {"without the inhibitor": {"r²SCAN+rVV10": [0.0, 0.1, 0.5], "rev-vdW-DF2": [0.0, 0.5, "0.4 to 1.4"], "optB88-vdW": [0.0, 0.0]}}, "at_400_C": {"the inhibitor": "By r²SCAN+rVV10, on W(110) the inhibitor stays unless it decomposes, and on Si₃N₄ it reacts too slowly to stay. On W(110) no rate is given for the layer's loss by heat.", "without the inhibitor": "By r²SCAN+rVV10, on W(110) the precursor binds by 6.8 eV and stays, and is assumed to be taken up at every collision, which is an upper limit, as any barrier on its way in is left out. On Si₃N₄ the precursor is taken up by reacting (N–H* + MoCl₅ → N–MoCl₄* + HCl), at about 10^4 s⁻¹. On Si₃N₄ that uptake is an empty site's, but most sites hold the whole molecule, and so react at about 10^2 s⁻¹. Its calculated uptake is within tenfold on the two by all 3 methods. It's over 1 s⁻¹ on both by all 3 methods."}}, "run_times": {"about": "Measured hours of all the calculations that this pair draws on, most of which other records share. A card is a GPU.", "programs": ["dft", "dft", "PET-MAD-S 1.6.0", "simple-dftd3 1.7"], "r²SCAN+rVV10": {"core_hours": 701.14}, "rev-vdW-DF2": {"core_hours": 77.39}, "optB88-vdW": {"core_hours": 80.56}, "HSE06-D3(BJ)": {"core_hours": 1.06, "card_hours": 0.11}, "ωB97M-V": {"core_hours": 1.68, "card_hours": 0.08}, "searches, and other runs": {"core_hours": 234.93, "card_hours": 0.13}}}